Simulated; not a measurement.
{"series": "Ions by the loss of X from Ge(NMe2)2X, in the gas", "what_changes": "the ligand X", "about": "These values are gathered from the members' own records, and the series may have further members that aren't given here. A pair of members is compared in the methods that have both. The methods disagree on it if two put it in opposite orders, each by more than any stated margin, and it's otherwise too close to tell if one is within that margin. Signs are counted likewise. A percentage is null where the mean size is within the margin. Agreement between methods doesn't show that they're right.", "quantities": [{"quantity": "the threshold at 0 K of dissociative attachment, with the electron on what is lost, in eV", "methods_and_checks": ["A threshold is the least energy that an electron has to bring for the parts at rest, with no barrier or resonance calculated, and a negative one means that the step gives out energy. Single points in PySCF, in a triple-zeta basis with diffuse functions (quadruple zeta for CCSD(T)), on ωB97X-D3(BJ) structures, with a shared spin–orbit shift and, unless the value is vertical, zero-point energy. A member may never have been made. Each ion has the lowest form that any start reached. Other isomers weren't searched for, and may lie lower. Thresholds of attachment aren't checked against measurements."], "members": [{"member": "e⁻ + GeH(NMe2)2 → Ge(NMe2)2 + H⁻ (X = H)", "ωB97M-V": 0.5, "PBE0-D3(BJ)": 0.76, "r²SCAN-D4": 0.76, "B2GP-PLYP-D3(BJ)": 0.73, "CCSD(T)": 0.56}, {"member": "e⁻ + GeCl(NMe2)2 → Ge(NMe2)2 + Cl⁻ (X = Cl)", "ωB97M-V": -1.39, "PBE0-D3(BJ)": -1.18, "r²SCAN-D4": -1.14, "B2GP-PLYP-D3(BJ)": -1.31}, {"member": "e⁻ + Ge(NMe2)3 → Ge(NMe2)2 + NMe2⁻ (X = NMe2, dimethylamido)", "ωB97M-V": 0.53, "PBE0-D3(BJ)": 0.66, "r²SCAN-D4": 0.64, "B2GP-PLYP-D3(BJ)": 0.62}], "agreement": {"margin": 0.05, "all methods": {"on_each_member's_sign": {"agree": 3, "disagree": 0}, "on_each_pair's_order": {"agree": 2, "disagree": 0, "too_close_to_tell": 1}}, "PBE0-D3(BJ) against ωB97M-V": {"on_each_member's_sign": {"agree": 3, "disagree": 0}, "on_each_pair's_order": {"agree": 2, "disagree": 0, "too_close_to_tell": 1}, "mean_difference": 0.2, "mean_absolute_difference_as_percent_of_the_mean_size": 24.8, "mean_absolute_difference_in_changes_between_members_as_percent_of_their_mean_size": 6.8}, "r²SCAN-D4 against ωB97M-V": {"on_each_member's_sign": {"agree": 3, "disagree": 0}, "on_each_pair's_order": {"agree": 2, "disagree": 0, "too_close_to_tell": 1}, "mean_difference": 0.207, "mean_absolute_difference_as_percent_of_the_mean_size": 25.6, "mean_absolute_difference_in_changes_between_members_as_percent_of_their_mean_size": 7.8}, "B2GP-PLYP-D3(BJ) against ωB97M-V": {"on_each_member's_sign": {"agree": 3, "disagree": 0}, "on_each_pair's_order": {"agree": 2, "disagree": 0, "too_close_to_tell": 1}, "mean_difference": 0.133, "mean_absolute_difference_as_percent_of_the_mean_size": 16.5, "mean_absolute_difference_in_changes_between_members_as_percent_of_their_mean_size": 7.8}}}, {"quantity": "the threshold at 0 K of dissociative ionisation, in eV", "methods_and_checks": ["A threshold is the least energy that an electron has to bring for the parts at rest, with no barrier or resonance calculated, and a negative one means that the step gives out energy. Single points in PySCF, in a triple-zeta basis with diffuse functions (quadruple zeta for CCSD(T)), on ωB97X-D3(BJ) structures, with a shared spin–orbit shift and, unless the value is vertical, zero-point energy. A member may never have been made. Each ion has the lowest form that any start reached. Other isomers weren't searched for, and may lie lower. The check that follows covers only the members that are marked as within it. On 16 measured thresholds of dissociative ionisation (of halomethanes, three hydrides and three carbonyls), ωB97M-V is off by a mean of 0.25 eV (2.1%), which passes the limit of 3% that was set beforehand, as do its trends."], "members": [{"member": "e⁻ + GeH(NMe2)2 → Ge(NMe2)2⁺ + H + 2 e⁻ (X = H)", "ωB97M-V": 8.62, "PBE0-D3(BJ)": 8.55, "r²SCAN-D4": 8.56, "B2GP-PLYP-D3(BJ)": 8.56, "CCSD(T)": 8.71}, {"member": "e⁻ + GeCl(NMe2)2 → Ge(NMe2)2⁺ + Cl + 2 e⁻ (X = Cl)", "ωB97M-V": 9.55, "PBE0-D3(BJ)": 9.55, "r²SCAN-D4": 9.54, "B2GP-PLYP-D3(BJ)": 9.52}, {"member": "e⁻ + Ge(NMe2)3 → Ge(NMe2)2⁺ + NMe2 + 2 e⁻ (X = NMe2, dimethylamido)", "ωB97M-V": 8.34, "PBE0-D3(BJ)": 8.26, "r²SCAN-D4": 8.15, "B2GP-PLYP-D3(BJ)": 8.4}], "agreement": {"margin": 0.05, "all methods": {"on_each_member's_sign": {"agree": 3, "disagree": 0}, "on_each_pair's_order": {"agree": 3, "disagree": 0}}, "PBE0-D3(BJ) against ωB97M-V": {"on_each_member's_sign": {"agree": 3, "disagree": 0}, "on_each_pair's_order": {"agree": 3, "disagree": 0}, "mean_difference": -0.05, "mean_absolute_difference_as_percent_of_the_mean_size": 0.6, "mean_absolute_difference_in_changes_between_members_as_percent_of_their_mean_size": 6.6}, "r²SCAN-D4 against ωB97M-V": {"on_each_member's_sign": {"agree": 3, "disagree": 0}, "on_each_pair's_order": {"agree": 3, "disagree": 0}, "mean_difference": -0.0867, "mean_absolute_difference_as_percent_of_the_mean_size": 1.0, "mean_absolute_difference_in_changes_between_members_as_percent_of_their_mean_size": 14.9}, "B2GP-PLYP-D3(BJ) against ωB97M-V": {"on_each_member's_sign": {"agree": 3, "disagree": 0}, "on_each_pair's_order": {"agree": 3, "disagree": 0}, "mean_difference": -0.01, "mean_absolute_difference_as_percent_of_the_mean_size": 0.6, "mean_absolute_difference_in_changes_between_members_as_percent_of_their_mean_size": 9.9}}}, {"quantity": "the threshold at 0 K of dissociative attachment, with the electron on what remains, in eV", "methods_and_checks": ["A threshold is the least energy that an electron has to bring for the parts at rest, with no barrier or resonance calculated, and a negative one means that the step gives out energy. Single points in PySCF, in a triple-zeta basis with diffuse functions (quadruple zeta for CCSD(T)), on ωB97X-D3(BJ) structures, with a shared spin–orbit shift and, unless the value is vertical, zero-point energy. A member may never have been made. Each ion has the lowest form that any start reached. Other isomers weren't searched for, and may lie lower. Thresholds of attachment aren't checked against measurements."], "members": [{"member": "e⁻ + GeH(NMe2)2 → Ge(NMe2)2⁻ + H (X = H)", "ωB97M-V": 1.24, "PBE0-D3(BJ)": 1.23, "r²SCAN-D4": 1.26, "B2GP-PLYP-D3(BJ)": 1.24, "CCSD(T)": 1.24}, {"member": "e⁻ + GeCl(NMe2)2 → Ge(NMe2)2⁻ + Cl (X = Cl)", "ωB97M-V": 2.17, "PBE0-D3(BJ)": 2.22, "r²SCAN-D4": 2.25, "B2GP-PLYP-D3(BJ)": 2.2}, {"member": "e⁻ + Ge(NMe2)3 → Ge(NMe2)2⁻ + NMe2 (X = NMe2, dimethylamido)", "ωB97M-V": 0.97, "PBE0-D3(BJ)": 0.94, "r²SCAN-D4": 0.86, "B2GP-PLYP-D3(BJ)": 1.08}], "agreement": {"margin": 0.05, "all methods": {"on_each_member's_sign": {"agree": 3, "disagree": 0}, "on_each_pair's_order": {"agree": 3, "disagree": 0}}, "PBE0-D3(BJ) against ωB97M-V": {"on_each_member's_sign": {"agree": 3, "disagree": 0}, "on_each_pair's_order": {"agree": 3, "disagree": 0}, "mean_difference": 0.00333, "mean_absolute_difference_as_percent_of_the_mean_size": 2.1, "mean_absolute_difference_in_changes_between_members_as_percent_of_their_mean_size": 6.7}, "r²SCAN-D4 against ωB97M-V": {"on_each_member's_sign": {"agree": 3, "disagree": 0}, "on_each_pair's_order": {"agree": 3, "disagree": 0}, "mean_difference": -0.00333, "mean_absolute_difference_as_percent_of_the_mean_size": 4.8, "mean_absolute_difference_in_changes_between_members_as_percent_of_their_mean_size": 15.8}, "B2GP-PLYP-D3(BJ) against ωB97M-V": {"on_each_member's_sign": {"agree": 3, "disagree": 0}, "on_each_pair's_order": {"agree": 3, "disagree": 0}, "mean_difference": 0.0467, "mean_absolute_difference_as_percent_of_the_mean_size": 3.2, "mean_absolute_difference_in_changes_between_members_as_percent_of_their_mean_size": 9.2}}}]}